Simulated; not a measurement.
{"formula": "Os", "space_group": "P6_3/mmc", "property": "relaxed structure and ground state", "method": {"name": "LAK", "program": "VASP 6.6.1", "in_general": "The crystal is relaxed with density functional theory in VASP, a plane-wave PAW code, using LAK, a meta-GGA functional, with spin. DFT starts from a learned potential's guess (PET-MAD or PET-OMat) where that lies near the starting structure, and from the starting structure too where the guess goes far. A few collinear magnetic orders are tried wherever a moment survives, and the relaxation keeps the starting symmetry unless such an order lowers it. All this is at 0 K, for perfectly ordered crystals, without zero-point energy, spin–orbit coupling, a Hubbard U or long-range dispersion forces. VASP gives the energies, forces and stresses, and our own optimiser moves the atoms and the cell, with the stress corrected for the finite cutoff."}, "structure": {"cell": {"a": 2.757, "c": 4.337}, "sites": [["Os", "2c", "1/3", "2/3", 0.25]], "relaxed_in": "LAK", "starting_structure": "a measured one from the Crystallography Open Database", "before_relaxation": {"space_group": "P6_3/mmc", "cell": {"a": 2.734, "c": 4.32}, "sites": [["Os", "2c", "1/3", "2/3", 0.25]]}}, "values": {"volume_Å3_per_atom": 14.27, "density_g_per_cm3": 22.14, "formation_energy_eV_per_atom": 0.0, "band_gap_eV": 0.0, "magnetic_order": "none"}, "measured": ["Measured at an unlisted temperature: a = 2.734 Å and c = 4.320 Å (Zapiski Vserossijskogo Mineralogicheskogo Obshchestva 127, 41, 1998; COD 9017843). The relaxed volume is 2.1% larger."], "notes_on_the_results": {"notes": ["Relaxed Os: space group P6_3/mmc, 2 atoms in the primitive cell, 14.27 Å³ per atom, 22.14 g/cm³", "Neighbours: Os has 12 Os (6 at 2.69 and 6 at 2.76 Å) [anticuboctahedron].", "Formation energy: 0.000 eV per atom, from hcp Os (space group P6_3/mmc).", "Magnetism: no moments. No lower state came from starting with parallel spins. The first, coarse run had moments, which died in the relaxation.", "Band gap (LAK): none, so it is a metal. The density of states at the Fermi level, averaged over about 0.1 eV, is 0.56 per eV per atom."]}, "run_times": {"this_calculation": ["VASP, LAK single point, 3 runs (2 atoms, light settings): from 17 s (245 k-points, spin-polarised) to 40 s (1,764 k-points, spin-polarised) on 4 vCPUs (AMD EPYC), summing to 76 s.", "The learned potential PET-OMat, finite-difference Hessian to precondition DFT's relaxation, 3 runs (2 atoms): 8 to 9 s each on 4 vCPUs (AMD EPYC), summing to 25 s.", "VASP, LAK relaxation, 3 runs (2 atoms): from 52 s to 91 s (both of those: 2,025 k-points, spin-polarised, 2 steps) on 16 vCPUs (AMD EPYC), summing to 3.3 min.", "VASP, LAK single point with band energies (2 atoms, 1,764 k-points, bands at 300 k-points): 66 s on 4 vCPUs (AMD EPYC).", "Together these used 64 vCPU-minutes."]}}